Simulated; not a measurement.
{"formula": "Fr2CuBrCl3", "space_group": "I4mm", "property": "plasma frequency and Fermi velocity", "method": {"name": "r²SCAN+rVV10", "program": "The DFT code and BoltzTraP2 26.3.1", "known_error": "In our tests on 28 metals, its plasma frequencies missed the measured ones by 13% in the median and were mostly too high, most of all in the magnets Fe and FeSn, at 1.7 and 2.6 times the measured."}, "notes": ["BoltzTraP2 interpolated the bands from 244 irreducible k-points. The sums over the Fermi surface are at 300 K, without spin–orbit coupling. The plasma frequency is Drude's, unscreened. All electrons are taken to have one mean free path λ, which isn't calculated. Correlations that make electrons heavier are left out.", "These are the figures of the magnetic order that is given, and can change much with that order.", "The remaining notes are on the crystal's structure and ground state.", "Nearly all the compounds of Fr from which the hull is built are copies of like elements' compounds, so a missing competing phase is likelier than usual.", "r²SCAN binds monovalent Cu in halides too weakly against divalent Cu and the metal, by 0.3 to 0.5 eV for each Cu atom in our tests against measurement. So it makes the real CuCl, CuBr and CuI unstable, and halides with less Cu too stable.", "Without a U, r²SCAN+rVV10 can turn an insulating oxide or halide with moments into a metal.", "r²SCAN+rVV10 can give a metal moments that are too large, or that the real one lacks, and can choose the wrong order."], "caution": "Some of these results are doubtful; see the notes after them.", "values": {"plasma_frequency_eV": 1.41, "rms_fermi_velocity_1e5_m_per_s": 4.51, "resistivity_times_mean_free_path_1e-16_ohm_m2": 112, "lowest_plasma_frequency_eV": 0.14, "highest_plasma_frequency_eV": 1.73, "resistivity_times_mean_free_path_along_best_axis_1e-16_ohm_m2": 74.8, "resistivity_times_mean_free_path_along_worst_axis_1e-16_ohm_m2": null, "spin_polarisation_of_current_percent": -100}, "structure": {"cell": {"a": 5.14, "c": 16.833}, "sites": [["Fr", "2a", 0, 0, 0], ["Fr", "2a", 0, 0, 0.2838], ["Cu", "2a", 0, 0, 0.6375], ["Br", "2a", 0, 0, 0.7837], ["Cl", "2a", 0, 0, 0.5008], ["Cl", "4b", 0, 0.5, 0.1398]], "relaxed_in": "r²SCAN+rVV10", "starting_structure": "a guess, made by putting other elements into another crystal's structure, with its cell estimated from like compounds, by learned potentials and a fit to DFT's volumes"}, "ground_state": {"method": "r²SCAN+rVV10", "program": "dft", "energy_above_hull_meV_per_atom": 35, "magnetic_order": "ferromagnetic", "kind_of_order_is_decided_in_this_method": false}, "notes_on_the_results": {"notes": ["The plasma frequency is 1.73 eV in the ab plane and 0.14 along c, with a root mean square of 1.41.", "The resistivity times λ is 74.8 × 10⁻¹⁶ Ω m² in the ab plane and 10000 along c, with a harmonic mean of 112. A product of over 999 isn't given as a value, since it is only rough, and the k-mesh's noise can make it far too low.", "The mean plasma frequency is 0.00 eV for the majority spin and 1.41 eV for the minority spin, which add in squares. In these sums the two spins have 0.00 and 0.12 states per eV and atom. With one relaxation time, the current's spin polarisation is 100%, in favour of the minority spin.", "A plasma frequency under 0.2 eV may be mostly the k-mesh's noise.", "The remaining notes are on the crystal's structure and ground state.", "The magnetic order is undecided, since the lowest states are too close to rank with confidence.", "The Cu ions lie on a symmetry axis and, by a rough count from the net moment, may have their d level partly filled, and no run started from a Jahn–Teller distortion that alternates from ion to ion. So r²SCAN+rVV10 could have missed a gap that needs such a distortion, or an order of the orbitals or charges."]}, "run_times": {"this_property": ["r²SCAN+rVV10 single point with band energies, 5 runs (7 atoms, 392 k-points, spin-polarised): from 46 s (bands at 46 k-points) to 4.5 min (bands at 320 k-points) on 16 vCPUs, summing to 8.5 min.", "BoltzTraP2, band interpolation and Boltzmann transport, 3 runs (7 atoms, 4 bands): from 2 s (46 irreducible k-points) to 5 s (244 irreducible k-points) on 4 vCPUs (Intel Xeon), summing to 10 s.", "Together these used 2.3 vCPU-hours."]}}